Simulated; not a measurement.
{"formula": "La3CoAl", "space_group": "C2/m", "property": "relaxed structure and formation energy", "method": {"name": "r²SCAN", "program": "dft", "known_error": "On alloys and other crystals with few anions or none in our tests, it missed measured formation enthalpies by 0.05 eV per atom and volumes by 1.5% on average. Its competing phases and elements may have used any of our builds. Put on one zero, their energies agreed within 0.13 meV per atom in nine of ten, but about one magnetic run in fifty ended in another state."}, "notes": ["A learned potential took the relaxation's first steps, and DFT finished it. No distortion of lower symmetry was looked for, except any that an order of spins or orbitals brings, so the crystal may be unstable against one.", "The hull is built from a list of measured and predicted phases of these elements, in the same method. Most of those were relaxed by a learned potential and then loosely by DFT, which in a few left the potential's cell as it was.", "In our tests the cohesive energies of 22 transition metals missed by 0.4 eV per atom on average, and a compound carries its elements' errors in proportion.", "The states at the Fermi level are averaged over about 0.1 eV.", "A label such as La1 counts that element's sites, in the structure's order.", "The formation energy is relative to double hcp La, ferromagnetic fcc Co (lower in r²SCAN than its usual form) and fcc Al.", "Our list of phases has no other structure of this formula, so none was compared.", "r²SCAN puts the magnetic metals Cr, Fe and Co too low in energy beside many of their compounds, so one that has been made can seem unstable, most of all where that element is among its competing phases. In our tests, the formation energies of CoSb, Co₂P, Zr₂Co, HfCo₂, FeGe, FeSi and Cr₃Si lay about 0.1 to 0.2 eV per atom above measured ones, but those of Pt's alloys with Cr or Fe (CrPt₃, FePt, FePt₃ and Fe₃Pt) lay about as far below."], "values": {"formation_energy_eV_per_atom": -0.15, "energy_above_hull_meV_per_atom": 83, "cohesive_energy_eV_per_atom": 4.17, "band_gap_eV": 0.0, "states_at_fermi_level_per_eV_per_atom": 0.74, "unenhanced_sommerfeld_coefficient_mJ_per_K2_per_mol_of_atoms": 1.75, "density_g_per_cm3": 6.05, "volume_Å3_per_atom": 27.59, "magnetic_order": "none", "dimensions_of_bonding": 3, "is_polar": false, "nearest_neighbours_Å": {"La–Co": 2.36, "Al–Al": 2.63, "La–Al": 3.26}, "neighbours": {"La1": "2 Co at 2.36 and 3.04 Å, 3 Al (2 at 3.30 and 1 at 3.65 Å) and 7 La at 3.59 to 3.99 Å", "La2": "5 Al (2 at 3.26, 1 at 3.43 and 2 at 3.57 Å), 1 Co at 3.34 Å and 8 La at 3.42 to 4.04 Å", "La3": "3 Co (2 at 2.70 and 1 at 3.02 Å), 1 Al at 3.43 Å and 9 La at 3.65 to 4.04 Å", "Co": "6 La (1 at 2.36 and 5 at 2.70 to 3.34 Å) and 1 Co at 2.65 Å", "Al": "1 Al at 2.63 Å and 9 La at 3.26 to 3.65 Å"}, "lowest_mixture_of_other_formulas": [{"formula": "La4Co", "space_group": "I4_1/amd", "share_of_atoms": 0.429, "formation_energy_eV_per_atom": -0.05, "structure_is_from": "Alexandria"}, {"formula": "La3Al", "space_group": "P6_3/mmc", "share_of_atoms": 0.343, "formation_energy_eV_per_atom": -0.259, "structure_is_from": "the Materials Project"}, {"formula": "CoAl", "space_group": "Pm-3m", "share_of_atoms": 0.229, "formation_energy_eV_per_atom": -0.537, "structure_is_from": "the Materials Project"}], "energy_above_that_mixture_meV_per_atom": 83}, "structure": {"cell": {"a": 11.365, "b": 5.302, "c": 9.942, "beta": 112.94}, "sites": [["La", "4i", 0.1196, 0, 0.2559], ["La", "4i", 0.1492, 0, 0.6369], ["La", "4i", 0.3723, 0, 0.0683], ["Co", "4i", 0.0837, 0, 0.937], ["Al", "4i", 0.4234, 0, 0.5709]], "relaxed_in": "r²SCAN", "before_relaxation": {"source": "a calculated one from the Alexandria database", "space_group": "C2/m", "cell": {"a": 11.517, "b": 5.385, "c": 9.566, "beta": 111.93}, "sites": [["La", "4i", 0.1216, 0, 0.258], ["La", "4i", 0.1495, 0, 0.6421], ["La", "4i", 0.3729, 0, 0.0725], ["Co", "4i", 0.0962, 0, 0.942], ["Al", "4i", 0.4163, 0, 0.565]]}}, "notes_on_the_results": {"notes": ["No lower state came from starting with parallel or opposed spins."]}, "run_times": {"relaxation_and_ground_state": ["The learned potential PET-OMat, first guess at the structure, which DFT may not use (10 atoms): 12 s on 4 vCPUs (AMD EPYC).", "r²SCAN single point, 5 runs (10 atoms): from 16 s (120 k-points, light settings) to 33 s (50 k-points, spin-polarised) on 4 vCPUs (AMD EPYC), summing to 1.7 min.", "r²SCAN single point, 14 runs: from 8 s (10 atoms, 120 k-points, spin-polarised, light settings) to 35 s (20 atoms, 72 k-points, spin-polarised, light settings) on 16 vCPUs (AMD EPYC), summing to 4.7 min.", "r²SCAN relaxation (10 atoms, 192 k-points, 10 steps): 36 s on 16 vCPUs (AMD EPYC).", "r²SCAN single point with band energies (10 atoms, 192 k-points, bands at 252 k-points): 33 s on 16 vCPUs (AMD EPYC).", "Together these used 1.7 vCPU-hours."]}}